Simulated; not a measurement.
{"formula": "PtSnBi3", "space_group": "C2/m", "property": "Mössbauer parameters", "of": {"nucleus": "119Sn"}, "method": {"name": "r²SCAN+rVV10", "program": "dft", "known_error": "In our tests its isomer shifts missed 27 measured ones by 0.12 mm/s on average, and its splittings were typically a quarter off, and too large for tin(II)."}, "notes": ["The parameters are for atoms at rest. Velocities are for the γ ray of 23.87 keV. The splitting has the sign of eQVzz, for the excited level's tabulated quadrupole moment Q of −132 mb (Stone, IAEA, INDC(NDS)-0833, 2021).", "The isomer shift is against CaSnO₃ or SnO₂, from the density at the nucleus by a straight line that is fitted to the measured shifts of 27 sites. How well it ranks similar crystals hasn't been tested.", "Spin–orbit coupling is left out, which can move the gradients at and beside Pt, Sn and Bi. In our tests it moved some heavy elements' by next to nothing, and Bi's in Bi₂Se₃ by over half."], "structure": {"cell": {"a": 10.541, "b": 8.575, "c": 6.986, "beta": 115.16}, "sites": [["Pt", "4i", 0.2058, 0, 0.0209], ["Sn", "4i", 0.0649, 0, 0.2614], ["Bi", "4i", 0.4819, 0, 0.7734], ["Bi", "8j", 0.1837, 0.2324, 0.7248]], "relaxed_in": "r²SCAN+rVV10", "starting_structure": "a calculated one from the Alexandria database"}, "values": {"sites": {"Sn": {"isomer_shift_mm_per_s": 2.61, "quadrupole_splitting_mm_per_s": -1.9, "Vzz_1e21_V_per_m2": 22.9, "asymmetry": 0.05, "Vzz_axis": "along b"}}}, "ground_state": {"method": "r²SCAN+rVV10", "program": "dft", "energy_above_hull_meV_per_atom": 153, "magnetic_order": "none"}, "notes_on_the_results": {"notes": ["By Löwdin's projections, Sn's valence shell holds 1.70 s and 2.36 p electrons, of which the p orbital along the axis of Vzz holds 0.65 electrons, and the two across it 0.85 each on average. These counts move charge from anions to cations, so they compare only between sites with like neighbours, and to about 0.03 electron. In our tests an imbalance of under 0.2 electron followed the gradient poorly. In a few test crystals an s electron was worth about +3.6 mm/s of shift, and a p electron −0.4.", "The remaining notes are on the crystal's structure and ground state.", "Spin–orbit coupling takes the ground state's density of states at the Fermi level from 0.29 to 0.37 per eV per atom."]}, "run_times": {"this_property": ["r²SCAN+rVV10 single point with electric field gradients, 2 runs (10 atoms): 34 s (704 k-points) and 40 s (1,440 k-points) on 16 vCPUs (Intel Xeon).", "r²SCAN+rVV10 single point (10 atoms, 324 k-points): 17 s on 16 vCPUs (Intel Xeon).", "Together these used 24 vCPU-minutes."]}}